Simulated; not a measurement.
{"formula": "Ca2TeS", "space_group": "P6_3/mmc", "property": "band gap under pressure", "method": {"name": "r²SCAN+rVV10, from cells of slightly less and more volume with the shape and atoms relaxed, at 0 K", "program": "dft", "known_error": "In our tests of r²SCAN on nine mostly stiff crystals without moments, the gap's dE/d ln V was on average 1.0 eV from the measured one and its dE/dP 7 meV per GPa, though a soft crystal's error per GPa can be many times that."}, "notes": ["The slopes leave out spin–orbit coupling, which can change them.", "The remaining notes are on the crystal's structure and ground state.", "The gap in r²SCAN+rVV10 is typically 20 to 30% too narrow, by our tests.", "With spin–orbit coupling a gap in r²SCAN+rVV10 is usually too narrow, so it needn't be nearer the real one than the gap without."], "structure": {"cell": {"a": 4.222, "c": 14.106}, "sites": [["Ca", "4f", "1/3", "2/3", 0.6113], ["Te", "2c", "1/3", "2/3", 0.25], ["S", "2a", 0, 0, 0]], "relaxed_in": "r²SCAN+rVV10", "starting_structure": "a calculated one from the Alexandria database"}, "values": {"gap_slope_with_pressure_meV_per_GPa": -61.2, "gap_slope_with_log_volume_eV": 3.11, "least_direct_gap_slope_with_log_volume_eV": 1.74, "hydrostatic_bulk_modulus_GPa": 50.8}, "ground_state": {"method": "r²SCAN+rVV10", "program": "dft", "energy_above_hull_meV_per_atom": 62, "band_gap_eV": 1.66, "band_gap_with_spin_orbit_eV": 1.41, "magnetic_order": "none"}, "notes_on_the_results": {"notes": ["With 2% less and more volume (steps of 0.02 in ln V), and the shape and atoms relaxed, the pressure changes by +1.06 and −0.97 GPa, which is a bulk modulus of 50.8 GPa. Each 1% of volume changes a by 0.34% and c by 0.31%.", "The r²SCAN+rVV10 gap changes by −64 meV when squeezed and by +61 meV when stretched, so dE/d ln V is 3.11 eV and dE/dP is −61.2 meV per GPa.", "The least direct gap changes by −36 meV when squeezed and by +33 meV when stretched, so its dE/d ln V is 1.74 eV and its dE/dP is −34.3 meV per GPa."]}, "run_times": {"this_property": ["r²SCAN+rVV10 relaxation in a fixed cell, 5 runs (8 atoms, 243 k-points): from 4 s (1 step) to 8 s (3 steps) on 16 vCPUs, summing to 29 s.", "r²SCAN+rVV10 single point with band energies, 3 runs (8 atoms, bands at 27 k-points): from 12 s to 24 s (both of those: 72 k-points) on 4 vCPUs (Intel Xeon), summing to 59 s.", "Together these used 12 vCPU-minutes."]}}